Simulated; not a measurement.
{"property": "core-level binding energies and their shifts (XPS)", "surface": "bare rutile TiO₂(110)", "species": "What this step leaves on the surface.", "step": "Dissociative adsorption, on bare rutile TiO₂(110): H₂O dissociates at a bond to H", "equation": "H₂O → OH* + H*", "notation": "A star marks what is bound to the surface.", "molecules": ["H₂O, water"], "structure_from": "r²SCAN+rVV10 in our DFT code relaxed it, after a search with a learned potential. In that functional the step's energy is -1.24 eV, where a negative one is downhill. That doesn't show that the step occurs, and the product may have lower forms.", "series": ["Core levels after a step on several surfaces: H₂O dissociates at a bond to H, changing the surface", "Core levels after a step on bare rutile TiO₂(110): HY dissociates at a bond to H, changing the molecule HY"], "slab": "The slab was cut from the bulk crystal, with 3 trilayers, of which the lowest is held. Its back has split water, which stands in for the crystal below. Here its cell has 79 O, 36 Ti and 14 H in all, on 1.15 nm², which makes 0.87 of the added species per nm². Binding on this face swings with the number of layers. On the bare slab, split water is bound about 0.1 eV (8%) more strongly than the mean for six and seven layers, and NH₃ within 2% of it. The slab's highest filled level lies in its lower half, about 0.3 eV inside the upper half's gap.", "definition": "A binding energy is the energy that takes one electron out of that atom's core shell, with the other electrons relaxed and the nuclei held, as in the main line of an X-ray photoelectron spectrum (XPS). It counts from the clean face's vacuum level, with the substrate's own lines held where they are on the clean face, as spectra are aligned in practice. A measured spectrum counts from the sample's Fermi level, and so lies several eV lower, so it's the distances between the lines here, the substrate's included, that compare with one. A shift is this line less the other, so that a positive one is a higher binding energy. Its initial-state part is the change in the depth of the shell's Kohn–Sham level without a hole, and its final-state part is the rest, which is negative where the hole is better screened. Satellites, multiplets and vibrations are left out.", "method": "Plane-wave PAW DFT in VASP 6.6.1, in r²SCAN, HSE06 and PBEsol, all on that one structure, with a cutoff of 450 eV, real-space projectors, Gaussian smearing of 0.05 eV, a shifted 2×2 mesh, and the Coulomb kernel cut off across the vacuum. The PAW files are O, Ti_sv and H. Each energy is the difference of two self-consistent total energies, with and without the hole (ΔSCF). The hole is spherical and has no spin, and the rest of the core is frozen. The runs have no spin. The electron leaves the slab. Our own classical correction turns the thin slab, with a hole in every cell, into a thick solid with one hole. It treats the hole as a charge in a layered dielectric (after Komsa and Pasquarello, Phys. Rev. Lett. 110, 095505, 2013), whose permittivity is the slab's own answer to a field in r²SCAN. With a hole the bands' fillings are held, with few or no empty bands, so VASP's warnings of too few bands and of their order are expected. The energy is minimised until a step gains under 3 meV, or for at most 16 steps (twice, if those still gain over 30), in PBEsol from the ground state's orbitals, and then in each other functional from the last one's. That aims at the state which grows out of the ground state, though where the hole pulls an empty level down, electrons can drift into it. HSE06 took one point of that mesh, plus r²SCAN's change from there to the whole mesh. Charges are Bader's, from critic2, and count the hole's own. They're only a rough guide to a shift, since a hole makes its atom's basin swell, and the border between two atoms of one element moves easily. So a species' gain of Bader electrons overstates what the hole draws from the slab, most of all where its atom is bonded to the surface. A bond here is a distance within about 0.4 Å of the sum of two covalent radii.", "scale": "The calculation gives only differences, so each functional is made to match one measured line of each element, which no shift depends on: O 1s at 539.9 eV in H2O gas (as given by Ozaki et al., 2016); Ti 2p3/2 at 453.8 eV from the Fermi level in titanium (as given by the X-Ray Data Booklet), with HSE06 made to match r²SCAN on TiCl4 gas instead. ", "known_errors": "Our lab check was on OH, water and small molecules on oxides, half of them on TiO₂. r²SCAN missed 14 measured shifts between two lines of one element in one sample by 0.30 eV on average, or 11% of their mean size (HSE06 by 0.31 eV and PBEsol by 0.29 eV), and by 1.1 at most, and had the right sign in 14 of the 14 of 0.2 eV or more. It missed 4 distances between lines of unlike elements by 0.34 eV on average, or 0.16% (HSE06 by 0.26 eV and PBEsol by 0.53 eV), and by 0.5 at most. That met our own marks. A transition metal's own line in a compound is less sure: r²SCAN missed 6 measured shifts of Ti, Cr, Fe and Co between gases by 0.45 eV on average, or 18% (HSE06 by 0.30 eV). The scale of Ti is set in a metallic crystal, and carries over to other materials less well. On such scales r²SCAN's binding energies of gases were off from measurements by -0.1 to +0.1 eV for Sn, -1.2 to -0.3 eV for Ti, -1.1 to -0.3 eV for Cr, +0.3 to +0.4 eV for Fe and +0.2 to +0.9 eV for Co (at most 0.3%), and no other element was tested. A distance between such a line and another element's has that error too, and shifts between like compounds should be surer. On the molecules by which we chose the PAW files, r²SCAN's shifts differed on average from those of all-electron PySCF, whose whole core relaxes, by 0.03 eV for O (2%; 8 molecules; 0.05 eV in the final-state part alone) and 0.09 eV for Ti (3%; 3 molecules; 0.10 eV in the final-state part alone). In tests on a few insulators and semiconductors, a line moved by 0.03 eV on average and 0.16 at most with the holes twice as far apart, at the same coverage (21 holes, in PBEsol); by 0.03 eV on average and 0.10 at most with a thicker slab (9 holes, in PBEsol); by 0.01 eV on average and 0.08 at most with a finer k-mesh (15 holes, in PBEsol); by 0.03 eV on average and 0.13 at most with a cutoff of 600 eV and exact projectors (9 holes, in r²SCAN). Between our thin slabs of one compound, the distance of the substrate's own lines from each other varies by up to about 0.4 eV (0.7 in SrTiO₃). No shift of a surface species from a free molecule was checked against measurements, and such a one also has the error of the face's vacuum level. The lines are for this coverage, and include the field of the species in the other cells. In three PBEsol tests outside metals, a quarter of the coverage moved a line by 0.14 to 0.37 eV, or 14 to 27% of the species' change to the vacuum level. A line also depends on its structure: bonds 0.02 Å shorter moved one molecule's Hf 4f by 0.22 eV.", "substrate": {"about": "Its own lines are of a hole on one atom near the clean slab's middle, which is only 4 Å under its outermost atoms, moved by their initial-state shifts to the mean of that element's atoms there.", "binding_energy_eV": {"Ti 2p3/2": {"r²SCAN": 463.75, "HSE06": 464.07, "PBEsol": 463.3}, "O 1s": {"r²SCAN": 536.06, "HSE06": 536.14, "PBEsol": 536.12}}, "standard_deviation_of_those_atoms'_levels_in_r²SCAN_eV": {"Ti": 0.2, "O": 0.26}, "electronic_permittivity_in_the_slab's_middle_in_r²SCAN": 6.1, "change_of_the_vacuum_level_from_the_clean_face's_in_r²SCAN_eV": -0.5}, "lines": [{"line": "O 1s", "atom": "O1", "which_is": "O in OH, bonded to H, and to Ti of the surface", "atoms_like_it_with_itself": 1, "bond_lengths_ang": {"H": [0.96], "surface Ti": [1.81]}, "height_over_the_clean_face's_outermost_heavy_atom_ang": 0.8, "binding_energy_eV": {"r²SCAN": 537.06, "HSE06": 537.11, "PBEsol": 537.04}, "shifts": [{"from": "the substrate's own line", "eV": {"r²SCAN": 1.0, "HSE06": 0.97, "PBEsol": 0.93}, "initial-state_part_in_r²SCAN_eV": -0.14, "final-state_part_in_r²SCAN_eV": 1.14}, {"from": "free H2O's O bonded to 2 H", "eV": {"r²SCAN": -2.84, "HSE06": -2.79, "PBEsol": -2.86}, "initial-state_part_in_r²SCAN_eV": 0.97, "final-state_part_in_r²SCAN_eV": -3.81}], "in_r²SCAN": {"bader_charge_without_and_with_the_hole_e": [-1.17, -0.74], "species'_gain_of_bader_electrons_with_the_hole": 0.39, "correction_for_the_hole's_images_already_included_eV": 2.72}}, {"line": "Ti 2p3/2", "atom": "Ti2", "which_is": "surface Ti bonded to 5 O, and to O of the species", "atoms_like_it_with_itself": 1, "bond_lengths_ang": {"O": [1.96, 1.97, 1.97, 1.97, 2.27], "species O": [1.81]}, "height_over_the_clean_face's_outermost_heavy_atom_ang": -1.0, "doubt": "Its energy was slow to settle, probably as electrons drifted into a level that the hole pulls down. So every functional's value may include some or all of that transfer, and a measured line may be split, or lie higher. ", "binding_energy_eV": {"r²SCAN": 464.05, "HSE06": 464.36, "PBEsol": 463.61}, "shifts": [{"from": "the substrate's own line", "eV": {"r²SCAN": 0.31, "HSE06": 0.29, "PBEsol": 0.31}, "initial-state_part_in_r²SCAN_eV": 0.04, "final-state_part_in_r²SCAN_eV": 0.27}], "in_r²SCAN": {"bader_charge_without_and_with_the_hole_e": [2.33, 2.12], "correction_for_the_hole's_images_already_included_eV": 2.51}}, {"line": "O 1s", "atom": "O3", "which_is": "surface O bonded to H and 2 Ti", "atoms_like_it_with_itself": 1, "bond_lengths_ang": {"H": [0.96], "Ti": [2.01, 2.02]}, "height_over_the_clean_face's_outermost_heavy_atom_ang": 0.0, "binding_energy_eV": {"r²SCAN": 537.32, "HSE06": 537.41, "PBEsol": 537.27}, "shifts": [{"from": "the substrate's own line", "eV": {"r²SCAN": 1.27, "HSE06": 1.27, "PBEsol": 1.16}, "initial-state_part_in_r²SCAN_eV": -0.02, "final-state_part_in_r²SCAN_eV": 1.29}], "in_r²SCAN": {"bader_charge_without_and_with_the_hole_e": [-1.26, -0.78], "correction_for_the_hole's_images_already_included_eV": 2.61}}], "agreement_of_the_functionals": {"shifts_whose_sign_they_agree_on": 4, "shifts_whose_sign_they_disagree_on": 0, "their_mean_span": "0.07 eV, or 5% of the shifts' mean size"}, "clean_face's_top_atoms'_binding_energies_in_r²SCAN_eV": ["O bonded to 2 Ti, 0.0 Å deep: 535.33", "Ti bonded to 6 O, 1.1 Å deep: 463.20", "O bonded to 3 Ti, 1.1 Å deep: 536.12", "Ti bonded to 5 O, 1.4 Å deep: 463.79", "O bonded to 3 Ti, 2.6 Å deep: 535.43"], "structure": {"about": "In Å, with z along the outward normal. The atoms with lines are numbered, and the rest of the species and the slab's nearest atoms follow.", "cell_ang": [[10.972, 0.0, 0.0], [3.312, 10.46, 0.0], [0.0, 0.0, 22.0]], "atoms": ["O1 0.00 0.00 0.00", "Ti2 -0.01 0.02 -1.80", "O3 1.86 -2.54 -0.80", "H -0.51 0.61 0.54", "H 1.52 -2.08 -0.02", "O 1.94 -0.08 -2.02", "O -1.97 0.13 -2.00", "O 0.47 1.92 -2.00", "O -0.51 -1.87 -2.02", "Ti 0.61 -3.53 -2.03", "Ti 3.18 -1.64 -2.03", "O -0.03 0.04 -4.08", "O 1.92 -2.62 -3.38", "O 4.27 -3.33 -1.95", "O 1.89 -5.07 -1.95", "O -1.91 2.61 -0.84", "O 4.26 -0.84 -0.86", "O -0.49 -4.32 -0.86", "Ti -2.40 -1.70 -2.30", "Ti 2.34 1.78 -2.30", "Ti -3.12 1.79 -1.92", "Ti -0.76 3.51 -1.92", "Ti 3.80 -5.18 -2.28"]}, "run_times": ["the ground state of a slab in VASP, in PBEsol and then r²SCAN, with its answer to a field (129 atoms): 1,725 s on 16 vCPUs (AMD EPYC).", "the ground state of a slab in VASP, in PBEsol and then r²SCAN and then HSE06 (129 atoms): 3,256 s on 16 vCPUs (Intel Xeon).", "a core hole of a slab in VASP, in PBEsol and then r²SCAN, 3 runs (129 atoms): 709 to 1,015 s each on 16 vCPUs (AMD EPYC, Intel Xeon).", "a core hole of a slab in VASP, in PBEsol and then r²SCAN and then HSE06, 3 runs (129 atoms): 1,936 to 3,291 s each on 16 vCPUs (AMD EPYC, Intel Xeon)."]}